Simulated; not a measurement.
{"formula": "K2B4O5(OH)4", "space_group": "Pbcn", "property": "spin–orbit splittings at the band edges", "method": {"name": "r²SCAN with spin–orbit coupling", "program": "dft", "known_error": "In our tests on 11 semiconductors with no atom heavier than tellurium, r²SCAN's split-off energies were typically 5% under the measured ones (in Carrier and Wei, arXiv:cond-mat/0403409), while its gaps are usually too narrow, and its spin splittings have had only one test against measurement (Sakano et al., arXiv:1205.3005)."}, "notes": ["The bands, and so the gap, were made self-consistent with spin–orbit coupling, with no atom moved.", "The crystal has an inversion, which with time reversal keeps every level twofold, so no band's spins are split.", "The remaining notes are on the crystal's structure and ground state.", "The gap in r²SCAN is typically 20 to 30% too narrow, by our tests."], "structure": {"cell": {"a": 10.156, "b": 6.635, "c": 12.129}, "sites": [["K", "8d", 0.1398, 0.1585, 0.0683], ["H", "8d", 0.0856, 0.3341, 0.4998], ["H", "8d", 0.146, 0.1433, 0.8071], ["B", "8d", 0.0467, 0.3719, 0.659], ["B", "8d", 0.1676, 0.4604, 0.3083], ["O", "4c", 0, 0.7547, 0.25], ["O", "8d", 0.0604, 0.5142, 0.8758], ["O", "8d", 0.0855, 0.2496, 0.5657], ["O", "8d", 0.1625, 0.4929, 0.6987], ["O", "8d", 0.2211, 0.1175, 0.8563]], "relaxed_in": "r²SCAN", "starting_structure": "a measured one from the Crystallography Open Database"}, "values": {"r²SCAN_gap_without_the_coupling_eV": 5.86, "r²SCAN_gap_with_the_coupling_eV": 5.86, "valence_top_at": "Γ", "conduction_bottom_at": "Γ", "valence_spin_splitting_meV": 0, "valence_spin_splitting_coefficient_α_eV_Å": 0, "conduction_spin_splitting_meV": 0, "conduction_spin_splitting_coefficient_α_eV_Å": 0}, "ground_state": {"method": "r²SCAN", "program": "dft", "energy_above_hull_meV_per_atom": 0, "magnetic_order": "none"}, "notes_on_the_results": {"notes": ["Without the coupling, neither edge is a threefold level that lies clear of the other bands, so no split-off energy is given."]}, "run_times": {"this_property": ["r²SCAN+SOC single point with band energies (76 atoms, 12 k-points, with a search for the band edges over many further k-points): 54 s on 16 vCPUs (AMD EPYC)."]}}